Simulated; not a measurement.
{"formula": "Sr(NH3)2Cl2", "space_group": "C2/m", "property": "effective masses", "method": {"name": "r²SCAN+rVV10 without spin–orbit coupling or phonons, as the bare bands' conductivity masses, averaged over each edge's carriers at 300 K", "program": "The DFT code and BoltzTraP2 26.3.1", "known_error": "We have no test on bands as narrow as its holes', whose masses depend strongly on the functional, and whose real carriers often hop as small polarons, while in our tests the electrons' masses of 12 semiconductors were 8% off HSE06's."}, "notes": ["A carrier's mass is the harmonic mean over directions.", "The distance to the next band is the least at one k-point, among the states within 0.1 eV of the edge.", "The remaining notes are on the crystal's structure and ground state.", "The gap in r²SCAN+rVV10 is typically 20 to 30% too narrow, by our tests."], "values": {"electron_mass_mₑ": 0.48, "electron_masses_by_direction_mₑ": {"at 2° from c": 0.47, "across that direction": 0.49}, "electron_density_of_states_mass_mₑ": 0.47, "effective_density_of_conduction_states_at_300_K_per_cm3": 8.2e+18, "conduction_bottom_at": "Γ", "distance_to_the_next_conduction_band_eV": 1.14, "hole_mass_mₑ": 3.1, "hole_masses_by_direction_mₑ": {"at 3° from c": 2.2, "along b": 3.7, "at 3° from the normal to the bc plane": 4.2}, "hole_density_of_states_mass_mₑ": 4.7, "effective_density_of_valence_states_at_300_K_per_cm3": 2.5e+20, "valence_top_at": "Γ", "distance_to_the_next_valence_band_eV": 0.25}, "structure": {"cell": {"a": 12.945, "b": 4.345, "c": 5.982, "beta": 94.23}, "sites": [["Sr", "2a", 0, 0, 0], ["N", "4i", 0.1386, 0, 0.3475], ["H", "4i", 0.2117, 0, 0.2946], ["H", "8j", 0.1338, 0.1856, 0.4503], ["Cl", "4i", 0.3921, 0, 0.2009]], "relaxed_in": "r²SCAN+rVV10", "starting_structure": "a calculated one from the Alexandria database"}, "ground_state": {"method": "r²SCAN+rVV10", "program": "dft", "energy_above_hull_meV_per_atom": 0, "magnetic_order": "none"}, "notes_on_the_results": {"notes": ["The remaining notes are on the crystal's structure and ground state.", "The crystal's relaxation began in space group P-1 with 11 atoms in the primitive cell, and ended within 0.03 Å of the higher symmetry of space group C2/m."]}, "run_times": {"this_property": ["r²SCAN+rVV10 single point with band energies, 5 runs (11 atoms, 60 k-points): from 5 s (bands at 266 k-points) to 14 s (bands at 300 k-points) on 16 vCPUs, summing to 37 s.", "BoltzTraP2, band interpolation and Boltzmann transport (11 atoms, 4 bands, 696 irreducible k-points): 12 s on 4 vCPUs (Intel Xeon).", "Together these used 11 vCPU-minutes."]}}